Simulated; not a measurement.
{"formula": "Sr4AsP2", "space_group": "I-42d", "property": "optical response and colour of a metal", "method": {"name": "r²SCAN+rVV10", "program": "dft", "known_error": "In our tests on 21 metals, its reflectance near 633 nm missed the measured one by 4 percentage points in the median, but by 19 to 28 in copper, TiN and AuAl₂, and in an earlier test by 38 in VN."}, "notes": ["The spectrum is that of independent particles, without local fields or spin–orbit coupling. The free electrons' damping isn't calculated, but taken as 0.1 eV. The transitions between bands are smeared by 0.1 eV, and their lifetimes, which would smooth peaks and dips, are left out.", "A reflectance is a flat surface's at normal incidence, and the colour is that of its mirror reflection in daylight. They and ε are means over polarisations. The film is free-standing and has that mean ε, and the sunlight is AM1.5G. The sphere is far smaller than the wavelength, and a value for a range is a mean over photon energy.", "The lowest plasmon is taken as the first energy at which ε₁ rises through zero with an ε₂ under 2, or under 5 if that zero is sharp. The strongest peak of energy loss can lie far higher."], "structure": {"cell": {"a": 9.293, "c": 9.258}, "sites": [["Sr", "16e", 0.0706, 0.1783, 0.3078], ["As", "4a", 0, 0, 0], ["P", "8d", 0.3743, 0.25, 0.125]], "relaxed_in": "r²SCAN+rVV10", "starting_structure": "a calculated one from the Alexandria database"}, "values": {"unscreened_plasma_energy_of_free_electrons_eV": 1.65, "polarisation_of_plasmon_and_onset": "none, as they are those of the mean ε", "lowest_plasmon_eV": 1.38, "interband_onset_eV": null, "width_of_clear_window_above_plasmon_eV": 0.0, "reflectance_percent": {"450 nm": 33, "550 nm": 20, "633 nm": 15, "650 nm": 14}, "permittivity_at_633_nm": {"ε1": 5.1, "ε2": 0.24}, "interband_ε2": {"0.5 eV": 23, "0.75 eV": 9.6, "1 eV": 7.5, "1.25 eV": 2.9, "1.5 eV": 0.76, "2 eV": 0.21, "3 eV": 10, "5 eV": 8.1}, "colour_CIELAB": {"L*": 52, "a*": 1, "b*": -20, "C*": 20}, "sunlight_absorbed_by_an_opaque_piece_percent": 72, "daylight_through_a_10_nm_film_percent": 88, "width_of_hyperbolic_range_eV": 0.0, "absorption_of_a_small_sphere_in_water_um2_per_um3": {"400 to 700 nm": 3.2, "700 to 1350 nm": 13}, "mean_interband_ε2_from_800_to_2500_nm": 6.8}, "ground_state": {"method": "r²SCAN+rVV10", "program": "dft", "energy_above_hull_meV_per_atom": 59, "magnetic_order": "none"}, "notes_on_the_results": {"notes": ["The free electrons' plasma energy is 1.65 eV (1.7 across c and 1.6 along c). With the transitions between bands, the lowest plasmon lies at 1.38 eV, where the mean ε₁ rises through zero and ε₂, with the free electrons' part, is 1.8. By axis, the lowest plasmons are: 1.36 eV across c and 1.41 eV along c.", "Up to 8 eV, the mean ε₂ of the transitions between bands has local peaks of 10 at 3.1 eV and 9.3 at 5.2 eV. It is already over 1 at 0.3 eV, the lowest energy that is looked at, so no onset is given. But it falls under 1 higher up. Counting only energies below 5 eV, it stays there longest from 1.46 eV, and that stretch ends at 2.59 eV. It is over 1 at the plasmon, so no clear window, in which it would stay under 1, opens there.", "Between 0.5 and 5 eV, a small sphere of it in water absorbs with its most prominent peak at 1.20 eV, where its cross-section for each volume is 29 μm² per μm³ and ε is −1.7 + 3.5i. The sphere's plasmon needs ε₁ near −3.5 and a small ε₂."]}, "run_times": {"this_property": ["r²SCAN+rVV10 single point with independent-particle optics (14 atoms, 192 k-points, 215 bands, k·p interpolation between the k-points): 53 s on 16 vCPUs (AMD EPYC)."]}}